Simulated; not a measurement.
{"formula": "CaZn2", "space_group": "P6/mmm", "property": "relaxed structure and ground state", "method": {"name": "BLYP", "program": "dft", "in_general": "The crystal is relaxed with density functional theory in a plane-wave PAW code, using BLYP, a GGA functional, with spin. DFT starts from a learned potential's guess (PET-MAD or PET-OMat) where that lies near the starting structure, and from the starting structure too where the guess goes far. A few collinear magnetic orders are tried wherever a moment survives, and the relaxation keeps the starting symmetry unless such an order lowers it. All this is at 0 K, for perfectly ordered crystals, without zero-point energy, spin–orbit coupling, a Hubbard U or long-range dispersion forces."}, "structure": {"cell": {"a": 4.542, "c": 3.897}, "sites": [["Ca", "1a", 0, 0, 0], ["Zn", "2d", "1/3", "2/3", 0.5]], "relaxed_in": "BLYP", "starting_structure": "a calculated one from the Materials Project", "before_relaxation": {"space_group": "Imma", "cell": {"a": 4.549, "b": 7.343, "c": 7.431}, "sites": [["Ca", "4e", 0, 0.25, 0.0527], ["Zn", "8h", 0, 0.0642, 0.6635]]}}, "values": {"volume_Å3_per_atom": 23.21, "density_g_per_cm3": 4.07, "formation_energy_eV_per_atom": -0.402, "band_gap_eV": 0.0, "magnetic_order": "none"}, "notes_on_the_results": {"notes": ["Relaxed CaZn₂: space group P6/mmm, 3 atoms in the primitive cell, 23.21 Å³ per atom, 4.07 g/cm³", "The crystal began in space group Imma with 6 atoms in the primitive cell, and ended within 0.03 Å of this higher symmetry.", "Neighbours: Ca has 12 Zn at 3.27 Å. Zn has 3 Zn at 2.62 Å and 6 Ca at 3.27 Å. The shortest Ca–Ca distance is 3.90 Å.", "DFT ends in this structure from a learned potential's guess, which lay near the starting structure.", "Formation energy: −0.402 eV per atom, from fcc Ca (space group Fm-3m) and hcp Zn (space group P6_3/mmc).", "Magnetism: no moments. No lower state came from starting with parallel or opposed spins.", "Band gap (BLYP): none, so it is a metal. The density of states at the Fermi level, averaged over about 0.1 eV, is 0.69 per eV per atom."]}, "run_times": {"this_calculation": ["BLYP single point, 20 runs: from 3 s (6 atoms, 256 k-points, light settings) to 12 s (12 atoms, 128 k-points, spin-polarised, light settings) on 4 vCPUs (AMD EPYC), summing to 1.9 min.", "BLYP relaxation, 5 runs: from 4 s (3 atoms, 640 k-points, 4 steps) to 14 s (6 atoms, 320 k-points, 9 steps) on 4 vCPUs (AMD EPYC), summing to 44 s.", "BLYP relaxation (6 atoms, 720 k-points, 8 steps): 9 s on 16 vCPUs (AMD EPYC).", "BLYP single point with band energies (3 atoms, 810 k-points, bands at 263 k-points): 5 s on 4 vCPUs (AMD EPYC).", "Together these used 13 vCPU-minutes."]}}